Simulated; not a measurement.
{"film": "amorphous In–Ga oxide (In:Ga = 1:5)", "defect": "an oxygen vacancy", "method": "Plane-wave PAW DFT in VASP 6.6.1, with the potentials In_d, Ga_d_GW, Zn, O and H, at 450 eV, in a periodic amorphous cell of about 72 metal atoms, made self-consistent at the one k-point (¼, ¼, ¼). Each run begins with a rough one in PBEsol, which in a charged cell gives a BRMIX warning, as it starts from neutral atoms. Every run is a single point at a structure that r²SCAN relaxed in our DFT code, in a cell that a learned potential had quenched. A defect's structure is a minimum from a search about one site. It needn't be the lowest there, nor its charge the stable one. The cell has one defect for about 100 O, and a uniform background cancels any charge. Its O are matched to the perfect film's by the least movement, which also names any vacant site, and a distance from the defect is from the nearest of that site and its H. The O K edge is the absorption of X-rays by one O's 1s electron, in the dipole approximation, as the mean of three polarisations. The cell is made self-consistent, without spin, with a whole 1s electron or half of one taken from that O and from the cell, in the meta-GGA r²SCAN or LAK. With that density held, the empty levels are found at four special k-points. A line's energy is its level, plus the cost in total energy of the whole hole in the same functional, plus one constant for each method, which puts crystalline ZnO's highest peak at 537.6 eV, the median of seven published spectra, which span 1.1 eV. Lines are Gaussians, 1 eV wide at half height, and there are no vibrations or excitations of a second electron. Everything is for 528 to 548 eV. The edge is where the cross-section first reaches 0.25 Mb, the mean energy is weighted by it, and a peak is a maximum that stands out by 3% of the highest. An initial-state shift is the depth of r²SCAN's 1s level with no hole, less the mean in the perfect cell. For that, the levels of the half of the atoms that lie furthest from the defect are aligned with the perfect cell's. The O is the hydroxyl's, or at a vacancy the one within 4 Å whose level the vacancy changes most, up or down. It's compared with the O at the same site of the perfect film. A film's spectrum would be the mean over all its O. In, Ga and Zn count as bonded to O within 2.65, 2.35 and 2.5 Å, and to H within 2.45, 2.2 and 2.25, and H to O within 1.3.", "film's_making": "The film is modelled by 8 cubic, periodic and stoichiometric cells of 180 atoms, with no surface and no hydrogen of their own. A learned potential cooled each from a melt, at 10 K/ps from 1,900 to 700 K, at no pressure. r²SCAN relaxed the cells to zero pressure, though a cube keeps a shear stress of about 1 GPa, and aged them: it put a vacancy (neutral, and +2) or a proton at each O, or a hydride beside each metal atom, relaxed, undid that and relaxed again, and kept any form that was over 0.04 eV lower with no O–O or metal–metal bond. A wider search can still find lower ones. A sputtered or ALD film isn't made so, and its structure may differ.", "known_errors": "At three sites in r²SCAN with a whole hole, a 3×3×3 mesh in place of the four k-points changed the cross-section by 1% on average, and moved the edge and peaks by at most 0.1 eV, though a faint peak can come or go. No larger cell was tried, and no second code has repeated a spectrum.", "lab_check": "Six measured peaks of crystalline β-Ga₂O₃, In₂O₃ and Mg(OH)₂ were compared with our nearest ones. On the scale that we had fixed beforehand, from the highest peaks of ZnO and MgO, r²SCAN's with a whole hole were 1.0 eV off on average, or 30% of the peaks' spacing, which misses our bar of 15%. That matched different peaks of MgO, so after seeing the spectra we set the scale here on ZnO alone. On it the miss is 0.5 eV (15%) with a whole hole in either functional, which is no fresh test. Half a hole does as well on the oxides, but gives no separate first peak in the hydroxide. The heights weren't checked, and we found no measured spectrum of a film like these or of a defect.", "series": "O K edges: oxygen vacancies in amorphous In–Ga oxide (In:Ga = 1:5)", "cell": {"name": "cell 5, site 128", "atoms_with_no_defect": "In12 Ga60 O108", "side_Å": 12.96, "film's_density_g/cm³": 5.5}, "charge": "0", "metals_about_the_vacant_site_in_the_perfect_film": "InGa2", "atoms_within_4_Å_of_the_defect_or_described_below,_by_their_numbers_in_this_cell,_xyz_in_Å": "the vacant site: 0.00 0.00 0.00; Ga 26: 1.36 0.47 0.48; In 2: -1.12 0.20 1.39; O 88: 1.17 1.45 -1.17; Ga 66: -0.69 1.54 -1.51; O 120: -2.03 1.22 -0.29; O 150: 0.71 -2.76 0.01; O 160: 2.82 -0.66 0.08; O 122: -0.56 -1.47 2.60; O 132: -1.04 0.33 -2.86; O 74: 2.17 1.21 2.03; Ga 44: 0.26 -2.67 -1.78; O 147: -1.51 -2.21 -1.84; O 151: -0.54 2.13 2.47; Ga 17: 2.36 -2.33 0.66; O 169: 1.22 -1.58 -2.90; In 0: -0.91 -3.17 1.34; O 140: -2.72 -2.22 0.77; Ga 22: -2.56 -0.81 -2.65; Ga 25: 2.31 1.34 -2.66; O 83: -0.75 3.40 -1.63; O 91: -2.77 0.69 2.64; O 73: 2.38 -1.89 2.45", "O": "atom 140", "is": "the most changed O within 4 Å", "neighbours_(and_how_many_O_each_metal_has)": "Ga at 1.86 Å (4 O), Ga at 1.92 Å (5 O), In at 2.12 Å (5 O)", "from_the_defect_Å": 3.59, "in_the_perfect_film": "Ga at 1.91 Å (4 O), Ga at 2.00 Å (5 O), In at 2.18 Å (5 O), In at 2.33 Å (6 O)", "moved_from_there_Å": 0.12, "initial-state_shift_in_r²SCAN_eV": 0.0, "of_which_the_change_from_the_perfect_film_eV": -0.56, "absorption_in_the_perfect_film": {"cross-section_in_Mb_at_every_0.5_eV_from_528_eV": {"r²SCAN, whole hole": "0.00 0.00 0.00 0.00 0.00 0.00 0.00 0.03 0.08 0.17 0.43 0.87 1.15 1.17 1.02 0.87 0.90 0.93 0.89 0.95 1.08 1.00 0.81 0.69 0.54 0.38 0.31 0.32 0.37 0.37 0.35 0.33 0.27 0.22 0.22 0.24 0.27 0.30 0.35 0.37 0.37", "r²SCAN, half a hole": "0.00 0.00 0.00 0.00 0.00 0.00 0.01 0.05 0.11 0.22 0.42 0.70 0.95 1.03 0.95 0.93 1.01 1.01 1.01 1.24 1.33 1.16 1.18 1.13 0.83 0.54 0.43 0.45 0.45 0.47 0.47 0.40 0.32 0.28 0.28 0.29 0.32 0.37 0.39 0.39 0.40", "LAK, whole hole": "0.00 0.00 0.00 0.00 0.00 0.00 0.00 0.03 0.07 0.16 0.43 0.85 1.12 1.16 1.03 0.89 0.90 0.90 0.85 0.91 1.02 0.94 0.77 0.66 0.52 0.37 0.30 0.31 0.35 0.36 0.35 0.33 0.28 0.23 0.22 0.24 0.27 0.30 0.34 0.36 0.36"}, "peaks_in_eV_(and_Mb)": {"r²SCAN, whole hole": "534.3 (1.19), 536.4 (0.93), 538.1 (1.08), 542.2 (0.37)", "r²SCAN, half a hole": "534.4 (1.03), 537.8 (1.35), 539.2 (1.19), 542.8 (0.47)", "LAK, whole hole": "534.3 (1.17), 536.2 (0.91), 538.0 (1.02), 542.3 (0.36)"}, "edge_eV": {"r²SCAN, whole hole": 532.71, "r²SCAN, half a hole": 532.6, "LAK, whole hole": 532.72}, "mean_energy_eV": {"r²SCAN, whole hole": 538.37, "r²SCAN, half a hole": 538.73, "LAK, whole hole": 538.37}}, "absorption_with_the_defect": {"cross-section_in_Mb_at_every_0.5_eV_from_528_eV": {"r²SCAN, whole hole": "0.00 0.00 0.00 0.00 0.00 0.00 0.01 0.06 0.14 0.27 0.57 0.85 0.92 0.87 0.79 0.78 0.84 0.88 0.88 0.94 0.97 0.96 0.91 0.78 0.59 0.46 0.42 0.46 0.46 0.41 0.38 0.33 0.27 0.25 0.27 0.31 0.32 0.31 0.33 0.38 0.40", "r²SCAN, half a hole": "0.00 0.00 0.00 0.00 0.00 0.01 0.03 0.08 0.17 0.33 0.54 0.69 0.78 0.77 0.76 0.82 0.91 0.90 0.94 1.02 0.98 1.07 1.27 1.24 0.94 0.68 0.61 0.61 0.58 0.54 0.49 0.41 0.34 0.32 0.34 0.36 0.35 0.36 0.40 0.44 0.46", "LAK, whole hole": "0.00 0.00 0.00 0.00 0.00 0.00 0.01 0.06 0.13 0.26 0.57 0.84 0.90 0.85 0.78 0.79 0.84 0.86 0.85 0.90 0.93 0.91 0.87 0.74 0.56 0.44 0.40 0.43 0.44 0.41 0.39 0.34 0.28 0.26 0.28 0.30 0.31 0.31 0.33 0.37 0.40"}, "peaks_in_eV_(and_Mb)": {"r²SCAN, whole hole": "534.0 (0.92), 538.0 (0.97), 541.7 (0.47)", "r²SCAN, half a hole": "537.5 (1.02), 539.2 (1.30)", "LAK, whole hole": "533.9 (0.90), 537.9 (0.93), 541.8 (0.44)"}, "edge_eV": {"r²SCAN, whole hole": 532.45, "r²SCAN, half a hole": 532.3, "LAK, whole hole": 532.47}, "mean_energy_eV": {"r²SCAN, whole hole": 538.64, "r²SCAN, half a hole": 539.03, "LAK, whole hole": 538.64}}, "change_from_the_perfect_film_eV": {"edge": {"r²SCAN, whole hole": -0.26, "r²SCAN, half a hole": -0.31, "LAK, whole hole": -0.25}, "mean energy": {"r²SCAN, whole hole": 0.27, "r²SCAN, half a hole": 0.3, "LAK, whole hole": 0.27}}, "run_times": ["r²SCAN ground state, with core levels and field gradients, in VASP, 2 runs (179 to 180 atoms): 732 to 736 s each on 16 vCPUs (AMD EPYC).", "r²SCAN single point with a core hole, and its absorption at that density, in VASP, 2 runs (179 to 180 atoms): 1,710 to 2,511 s each on 16 vCPUs (AMD EPYC, Intel Xeon).", "r²SCAN single point with half a core hole, and its absorption at that density, in VASP, 2 runs (179 to 180 atoms): 2,330 to 2,522 s each on 16 vCPUs (AMD EPYC).", "LAK single point with a core hole, and its absorption at that density, in VASP, 2 runs (179 to 180 atoms): 2,566 to 2,642 s each on 16 vCPUs (AMD EPYC).", "LAK ground state, with core levels and field gradients, in VASP, 2 runs (179 to 180 atoms): 777 to 806 s each on 16 vCPUs (AMD EPYC, Intel Xeon)."]}